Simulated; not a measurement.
{"defect": "a vacancy of O", "passivant": "H", "place": "5.0 Å into the amorphous Al₂O₃ from interface 1, β-Ga₂O₃(-201) under amorphous Al₂O₃", "stack": "amorphous Al₂O₃ on β-Ga₂O₃(-201)", "series": ["the passivants of one O vacancy (at O270, a vacancy of O) in a stack of amorphous Al₂O₃ on β-Ga₂O₃(-201), by the passivant", "H at the O vacancy of amorphous Al₂O₃ in a stack of amorphous Al₂O₃ on β-Ga₂O₃(-201), by its depth at interface 1, β-Ga₂O₃(-201) under amorphous Al₂O₃"], "model": "The clean cell has 270 atoms and is 10.6 × 10.6 Å in the plane. It repeats 14 Å of β-Ga₂O₃ and 11 Å of amorphous Al₂O₃, with no vacuum. The periodic stack has 14 Å of β-Ga₂O₃(-201), at its own lattice, and 11 Å of amorphous Al₂O₃, with two abrupt interfaces and no hydrogen. The glass was melted and quenched between the crystal's faces, with springs to keep the crystal whole, on the learned potential NEP89, and then annealed on the learned potential PET-MAD, while a restraint kept the layers from polarising along the normal. This one was chosen from 8 that r²SCAN relaxed, by their energies, gaps, built-in fields and odd coordinations. r²SCAN aged it by keeping whichever of 350 local disturbances lowered it, and relaxed its atoms and its period. It keeps a mean in-plane tension of 4 GPa, the interfaces' own included. It is one model of many possible local structures. The Al₂O₃ has partly ordered, following the crystal, with its O in five planes, so it is no true glass, though its band edges are taken as the glass's.", "method": "Plane-wave PAW DFT in our DFT code, with waves that fade out about a cutoff of 510 eV and end at 561, the one k-point (¼, ¼, ¼) and 0.01 eV of Gaussian smearing. The meta-GGA r²SCAN and the screened hybrid HSE06 each relaxed all the atoms, at a fixed lattice. The learned potential PET-MAD, which knows no charge, relaxed 52 starts of the bare defect and 90 with the passivant, and proposed their forms. Rough neutral single points, and then the relaxed states' orbitals, suggested which charges could be stable with the Fermi level between about 0.4 and 5.8 eV on HSE06's scale below. No charge past ±4 was tried, nor past ±2 in a cell that differs from the clean one only by an O atom or an added H. r²SCAN relaxed the likeliest forms, and any that were built by rule, with the charge +2, +1 or 0 when bare and +3, +1 or 0 with the passivant. In each charge that the bare defect or the passivated one held, it also relaxed any new form among the lowest two that another learned potential found from those forms and 32 or more distortions. For the bare and the passivated defect that search had two rounds, whose starts and forms are counted together, repeats included. The second had more and other distortions, and handed up to twice as many forms to r²SCAN. In the end each charge's Gaussian was moved across the layers from the defect's centre, by its fitted dipole over that charge and by 4 Å at most. The dipole was fitted again there, and that correction is the one used unless it gave a lower energy. The forms were then ranked again. HSE06 relaxed the lowest of them, and further starts. Each charge's lowest state was then solved again with a free spin and a search for lower electronic states. A charge counts only if it stays at the defect, and its periodic images are removed by this study's own solution of Komsa and Pasquarello's model for layered dielectrics. The single points are only of the charges that HSE06 holds. So small a cell can't show a shallow level. A layer's band edges are calculated apart, in the same functional on a k-mesh, and lined up by the potential at its inner atoms. They are the bulk material's, and lack a thin layer's confinement, though a monolayer's are those of the lone sheet. A crystal's have r²SCAN's shift from spin–orbit coupling, which nothing else has, and a glass's lie in the tails of its bands. No energy has vibrations or temperature.", "known_errors": "Against 10 measured activation energies of H₂'s reaction with dangling bonds and of the H's loss, with zero-point terms, HSE06 was 0.35 eV off on average (16% of their size). That missed our marks, but beat predicting no change between like cases. The others' mean misses were: HISS 0.36 eV (17%), r²SCAN 0.39 eV (18%). At the Si and Ge of a channel, its barriers counted from H₂ in the gas were on average 0.33 eV too low (21%), and its energies to free an H atom 0.48 eV too high (18%). Some of the measured barriers count from H₂ dissolved in the oxide, which could move that first error by 0.1 eV (6%) either way. Those are all in Si, SiGe, SiC or SiO₂, and no other material's, passivant's or step's energy was checked. r²SCAN's anharmonic X–H stretches were on average 2.6% from 12 measured ones, some of them on free surfaces. That failed our check, as it did no better between like cases than predicting no change. Against 10 measured levels of dangling bonds at Si and SiC under SiO₂, HSE06 was 0.58 eV off on average (28% of the gap). That failed our check, as it did no better between like cases than predicting no change. On Si its +1/0 levels were on average 0.31 eV too low (28%), and its 0/−1 levels 0.13 eV too high (12%). On SiC those of a C adatom over a second-layer C, which may not be the measured centre, were 2.01 eV too high (62%). Against 46 measured levels of main-group defects in bulk crystals, placed in the middle of such stacks' channels, HSE06 gave a value for 43, and was 0.13 eV off on average (7% of the gap). That missed our marks, but beat predicting no change between like cases. Against 24 measured levels of transition metals placed likewise, HSE06 was 0.18 eV off on average (13% of the gap). That passed our check. Against 9 measured levels in insulators, which are less surely assigned, HSE06 gave a value for 7, and was 0.54 eV off on average (8% of the insulator's calculated gap), mostly too low. That missed our marks, but beat predicting no change between like cases. Against 36 measured valence offsets at insulators, HSE06 was 0.73 eV off on average (36% of their size), mostly too low. That missed our marks, but beat predicting no change between like cases. HSE06's isotropic hyperfine couplings were a median of 22% from 9 measured ones. That missed our marks, but beat predicting no change between like cases. This stack's HSE06 barrier for holes from β-Ga₂O₃ into amorphous Al₂O₃, as a mean over its interfaces, is 0.77 eV (14% of the latter layer's calculated gap) under the median of 3 laboratories' measurements, which span 0.8 eV. A 4×4 k-mesh moved r²SCAN's formation energies of seven defects by up to 0.03 eV (about 1%) in a stack on Si that is 12 Å wide, and a Si vacancy's by 0.18 eV (about 5%) in one of 11 Å. The search for forms had one round unless the method says two, and it can miss a lower one, above all in a glass. After one round, a harder search put some charge over 0.1 eV lower in r²SCAN in 18 of 70 random defects, by 0.55 eV on average (19% of those formation energies) and up to 1.3. After two, a third round did so in 8 of 50 others, by 0.47 eV on average (23% of those formation energies) and up to 1.0. A state with fewer than two unpaired electrons had our DFT code's light search for lower electronic states, and its standard one lowered none of 180 such states. In 139 defects, VASP's r²SCAN levels on the same structures differed by 0.02 eV on average (0.8% of the first layer's HSE06 gap). In 73 cases drawn at random, a wider search from another seed found a passivated form over 0.1 eV lower in r²SCAN for 21, by up to 3.44 eV (74% of its binding energy). In 69 cases, VASP's r²SCAN binding energy on the same structures differed by 0.03 eV on average (0.5%).", "notes": ["In HSE06's charge +3 the passivant has left the vacancy's neighbours, and bonds only to O260. That charge's energies and levels are those of the open vacancy with the passivant beside it.", "The lone interstitial: In HSE06's charge +1 it brings the new bonds Al183–O269, Al186–O234, Al186–O248 and O226–H271.", "In HSE06 the valence band of amorphous Al₂O₃ reaches into the gap of β-Ga₂O₃, to 0.68 eV, so a level or a Fermi level under that lies in that band.", "Bare: No vacancy was annealed. An ionic glass can close up around an ionised one, so charge +2 may reach lower forms, which would raise its levels. In two bulk cells of amorphous IGZO, anneals gained 0.5 to 0.9 eV, though much of that may have been the glass's own ageing.", "Bare: The defect may have further levels in its own layer's wider gap, since a charge whose orbital lies in the bands of β-Ga₂O₃ can't be kept on it here.", "Bare: At a level outside the gap of β-Ga₂O₃, one of the two charges would in time give its carrier to those bands. It stays at the defect here, since this thin cell's gap is wider or its own atoms hold it.", "With the passivant: The defect may have further levels in its own layer's wider gap, since a charge whose orbital lies in the bands of β-Ga₂O₃ can't be kept on it here."], "conventions": "Edges, levels and orbitals count from each functional's own valence edge of β-Ga₂O₃, where that layer comes nearest to the bare defect, though a lone interstitial inside that layer counts from the edge at its own place. A built-in field makes that edge vary with depth, which moves any energy that changes the charge. A binding energy is what it takes to remove the passivant, and a reaction energy is negative where passivation gives energy off. An energy at an edge or at mid-gap has the Fermi level there in β-Ga₂O₃, and each defect in its lowest held charge. Atoms keep their numbers in the clean stack, added ones follow those, and z runs across the layers. Each near atom is at its periodic image nearest the defect, so a bond may cross the cell's edge. An IAO charge is an atom's charge in our DFT code's intrinsic atomic orbitals.", "band_edges_eV": {"HSE06": {"β-Ga₂O₃": {"valence": 0.0, "conduction": 4.19}, "amorphous Al₂O₃": {"valence": 0.68, "conduction": 6.11}}, "HISS": {"β-Ga₂O₃": {"valence": 0.0, "conduction": 5.35}, "amorphous Al₂O₃": {"valence": 0.73, "conduction": 7.24}}, "TASK": {"β-Ga₂O₃": {"valence": 0.0, "conduction": 4.22}, "amorphous Al₂O₃": {"valence": 0.72, "conduction": 6.83}}, "r²SCAN": {"β-Ga₂O₃": {"valence": 0.0, "conduction": 3.02}, "amorphous Al₂O₃": {"valence": 0.66, "conduction": 5.03}}, "G₀W₀ from HSE06, in the bulk crystal, on HSE06's scale, with no like correction to the defect's levels": {"known_error": "G₀W₀'s edges aren't shown to be better than the hybrids'. It has no vertex terms or vibrations, its gap of Si is 1.41 eV, or 26% over the 1.12 measured at room temperature, and a start from r²SCAN made seven crystals' gaps 6 to 15% narrower.", "β-Ga₂O₃": {"valence": -1.09, "conduction": 4.38}}}, "binding_energy_eV": {"against a free H atom": {"with both in charge +1": {"HSE06": 3.74, "HISS": 3.86, "r²SCAN": 3.8}, "at the valence edge": {"HSE06": 4.82, "HISS": 5.59, "r²SCAN": 3.86}, "at mid-gap": {"HSE06": 2.72, "HISS": 2.91, "r²SCAN": 2.35}, "at the conduction edge": {"HSE06": 3.05, "HISS": 3.26, "r²SCAN": 2.82}}}, "effect on the gap of β-Ga₂O₃": {"bare, it has the charge +2 across the gap, as a fixed charge or an ionised donor; with the passivant, it has a deep level in the gap, but in charge +3 the passivant has left the vacancy": ["HSE06", "r²SCAN"], "bare, it has a deep level in the gap; with the passivant, it has a deep level in the gap, but in charge +3 the passivant has left the vacancy": ["HISS", "TASK"]}, "lowest_held_charges_as_the_Fermi_level_rises_through_that_gap": {"bare": {"HSE06": ["+2"], "HISS": ["+2", "0"], "TASK": ["+2", "0"], "r²SCAN": ["+2"]}, "passivated": {"HSE06": ["+3", "+1"], "HISS": ["+3", "+1"], "TASK": ["+3", "+1"], "r²SCAN": ["+3", "+1"]}}, "charge_transition_levels_eV": {"bare": {"+2/+1, which are never the lowest together in HSE06": {"HSE06": 4.89, "HISS": 5.62, "TASK": 4.7, "r²SCAN": 4.0}, "+2/0": {"HSE06": 4.45, "HISS": 5.19, "TASK": 4.17, "r²SCAN": 3.62}, "+1/0, which are never the lowest together in HSE06": {"HSE06": 4.01, "HISS": 4.76, "TASK": 3.64, "r²SCAN": 3.24}}, "passivated": {"+3/+1": {"HSE06": 2.98, "HISS": 3.67, "TASK": 2.04, "r²SCAN": 2.03}}}, "agreement_of_the_functionals": {"spread_of_the_binding_energy_at_mid-gap": "0.56 eV, or 21% of HSE06's binding energy", "all_give_the_reaction_with_the_elements_one_sign": true}, "bare_at_mid-gap_in_HSE06": [{"charge": "+2", "net_spin_moment_mu_B": 0, "atoms": [{"atom": "Al166", "bonds_angstrom": {"O205": 1.729, "O250": 1.741, "O202": 1.803, "O263": 1.811}, "bond_angles_degrees": [97.0, 106.6, 108.2, 108.5, 113.9, 121.4], "iao_charge": 1.33, "iao_charge_in_the_clean_stack": 1.34}, {"atom": "Al163", "bonds_angstrom": {"O246": 1.778, "O231": 1.82, "O260": 1.853, "O250": 1.921}, "bond_angles_degrees": [91.8, 92.4, 95.2, 108.0, 130.2, 145.4], "iao_charge": 1.36, "iao_charge_in_the_clean_stack": 1.34}, {"atom": "Al162", "bonds_angstrom": {"O211": 1.795, "O230": 1.811, "O231": 1.847, "O262": 1.888}, "bond_angles_degrees": [86.0, 93.0, 100.9, 107.2, 132.8, 145.8], "iao_charge": 1.39, "iao_charge_in_the_clean_stack": 1.34}, {"atom": "Al191", "bonds_angstrom": {"O200": 1.788, "O244": 1.798, "O256": 1.835, "O263": 1.895}, "bond_angles_degrees": [92.1, 95.8, 96.5, 108.8, 116.1, 146.5], "iao_charge": 1.36, "iao_charge_in_the_clean_stack": 1.32}, {"atom": "O250", "bonds_angstrom": {"Al166": 1.741, "Al163": 1.921, "Al181": 1.997}, "bond_angles_degrees": [106.0, 116.4, 137.0], "iao_charge": -0.87, "iao_charge_in_the_clean_stack": -0.89}, {"atom": "Al196", "bonds_angstrom": {"O244": 1.784, "O224": 1.786, "O201": 1.788, "O262": 1.804}, "bond_angles_degrees": [95.9, 101.3, 105.3, 107.3, 119.1, 129.6], "iao_charge": 1.34, "iao_charge_in_the_clean_stack": 1.32}, {"atom": "O263", "bonds_angstrom": {"Al166": 1.811, "Al155": 1.831, "Al191": 1.895}, "bond_angles_degrees": [105.4, 118.9, 128.1], "iao_charge": -0.88, "iao_charge_in_the_clean_stack": -0.9}], "distances_across_the_defect_angstrom": {"Al166–Al163": 2.93, "Al163–Al162": 3.25, "Al166–Al162": 4.58}, "new_bonds_angstrom": {"Al163–O250": 1.92, "Al165–O232": 2.12, "Al166–O263": 1.81}, "broken_bonds_angstrom": {"Al191–O250": 3.01, "Al196–O263": 3.13}, "largest_move_of_a_host_atom_angstrom": {"within 5 Å": 0.94, "beyond": 0.41}, "included_correction_for_periodic_images_eV": 0.45}], "passivated_in_HSE06": [{"charge": "+3", "net_spin_moment_mu_B": 0, "atoms": [{"atom": "H271", "bonds_angstrom": {"O260": 0.987}, "iao_charge": 0.38}, {"atom": "Al163", "bonds_angstrom": {"O246": 1.771, "O250": 1.78, "O231": 1.796, "O221": 1.868}, "bond_angles_degrees": [88.4, 92.0, 105.6, 118.1, 121.6, 127.5], "iao_charge": 1.35, "iao_charge_in_the_clean_stack": 1.34}, {"atom": "O260", "bonds_angstrom": {"H271": 0.987, "Al170": 1.812, "Al190": 1.835}, "bond_angles_degrees": [98.3, 113.2, 124.8], "iao_charge": -0.78, "iao_charge_in_the_clean_stack": -0.9}, {"atom": "Al191", "bonds_angstrom": {"O200": 1.789, "O244": 1.796, "O256": 1.851, "O263": 1.871}, "bond_angles_degrees": [92.8, 94.9, 96.2, 109.0, 119.0, 145.7], "iao_charge": 1.36, "iao_charge_in_the_clean_stack": 1.32}, {"atom": "O250", "bonds_angstrom": {"Al166": 1.772, "Al163": 1.78, "Al181": 2.01}, "bond_angles_degrees": [118.8, 119.7, 120.7], "iao_charge": -0.87, "iao_charge_in_the_clean_stack": -0.89}, {"atom": "Al193", "bonds_angstrom": {"O261": 1.864, "O264": 1.887, "O232": 1.924, "O246": 1.928, "O266": 2.024}, "iao_charge": 1.31, "iao_charge_in_the_clean_stack": 1.28}, {"atom": "O221", "bonds_angstrom": {"Al165": 1.81, "Al161": 1.829, "Al163": 1.868}, "bond_angles_degrees": [91.4, 100.1, 128.1], "iao_charge": -0.87, "iao_charge_in_the_clean_stack": -0.89}, {"atom": "Al196", "bonds_angstrom": {"O224": 1.773, "O244": 1.783, "O201": 1.797, "O262": 1.805}, "bond_angles_degrees": [94.7, 103.1, 106.4, 108.0, 118.4, 127.5], "iao_charge": 1.35, "iao_charge_in_the_clean_stack": 1.32}], "new_bonds_angstrom": {"Al163–O221": 1.87, "Al163–O250": 1.78, "Al166–O263": 1.82, "O260–H271": 0.99}, "broken_bonds_angstrom": {"Al163–O260": 2.95, "Al191–O250": 2.78, "Al193–O221": 2.44, "Al196–O263": 3.09}, "largest_move_of_a_host_atom_angstrom": {"within 5 Å": 1.27, "beyond": 0.77}, "included_correction_for_periodic_images_eV": 0.95, "near_atoms_angstrom": {"O250": [0.96, -0.13, -1.76], "Al166": [2.13, -0.19, -0.42], "Al163": [-0.12, 1.27, -1.88], "O202": [1.94, 1.38, 0.4], "O231": [-1.78, 0.62, -1.62], "H271": [-0.43, 2.73, 0.03], "O258": [0.34, 0.84, 2.64], "O205": [2.26, -1.51, 0.69], "Al162": [-2.28, -1.12, -1.29], "O260": [-1.23, 2.51, 0.56], "O211": [-1.05, -2.15, -2.11], "O246": [0.5, 2.86, -1.4], "Al170": [-0.87, 2.14, 2.29], "Al195": [2.02, 1.4, 2.18], "O230": [-2.42, -2.41, -0.06], "Al181": [-1.74, -2.92], "O259": [-3.12, -0.67, 1.81], "O263": [3.69, -0.08, -1.36], "O221": [-0.7, 1.92, -3.53], "Al165": [-2.43, 1.61, -3.11], "Al191": [3.27, 1.01, -2.81], "O262": [-4.1, -0.74, -1.65], "O200": [3.27, 2.5, -1.81], "Al190": [-2.3, 3.9, -0.01], "O232": [-2.11, 3.65, -1.79], "O256": [1.93, 1.59, -3.95], "Al161": [0.38, 0.96, -4.65], "Al193": [-0.4, 4.13, -2.54], "O201": [-3.04, 0.08, -3.93], "O261": [-0.53, -4.73, -1.86], "Al196": [-4.61, -0.59, -3.37], "O264": [1.08, 4.39, -3.68], "O244": [4.73, 0.62, -3.78], "O266": [-1.61, 5.07, -3.86], "O224": [5.22, -2.12, -3.86]}}, {"charge": "+1", "net_spin_moment_mu_B": 0, "atoms": [{"atom": "H271", "bonds_angstrom": {"Al163": 1.654}, "iao_charge": -0.24}, {"atom": "Al196", "bonds_angstrom": {"O244": 1.791, "O224": 1.793, "O262": 1.802, "O201": 1.811}, "bond_angles_degrees": [94.8, 100.2, 107.6, 110.0, 121.5, 124.5], "iao_charge": 1.34, "iao_charge_in_the_clean_stack": 1.32}, {"atom": "O263", "bonds_angstrom": {"Al155": 1.757, "Al166": 1.887, "Al191": 1.926}, "bond_angles_degrees": [90.3, 127.9, 137.1], "iao_charge": -0.89, "iao_charge_in_the_clean_stack": -0.9}], "new_bonds_angstrom": {"Al163–H271": 1.65, "Al166–O263": 1.89}, "broken_bonds_angstrom": {"Al196–O263": 3.1}, "largest_move_of_a_host_atom_angstrom": {"within 5 Å": 0.84, "beyond": 0.32}, "localised_orbitals": [{"eV": -0.03, "spin": "both", "filling": 1.0, "share_on_the_near_atoms": 0.67, "largest_shares": {"H271": 0.28, "O250": 0.12, "O202": 0.08, "O259": 0.07}}], "included_correction_for_periodic_images_eV": 0.12}], "hydrogen's_vibrations_in_r²SCAN": {"charge": "+3", "stretches_with_only_that_bond's_atoms_moving_per_cm": [{"bond": "O260–H271", "length_angstrom": 0.991, "with_H": {"harmonic": 3213, "anharmonic_fundamental": 2908}, "with_D": {"harmonic": 2339, "anharmonic_fundamental": 2179}}], "harmonic_modes_of_its_H_with_all_other_atoms_held_per_cm": [827, 1191, 3119], "their_zero_point_energy_eV": {"H": 0.318, "D": 0.225}}, "higher_forms_with_the_passivant": {"charge +3": {"r²SCAN": [{"eV_higher": 0.25, "net_spin_moment_mu_B": 0, "new_bonds_angstrom": {"Al163–O202": 1.92, "Al163–O250": 1.99, "Al165–O232": 1.93, "Al166–O263": 1.81, "Al183–O269": 2.04, "O231–H271": 0.97}, "broken_bonds_angstrom": {"Al165–O231": 2.94, "Al183–O202": 2.45, "Al191–O250": 2.82, "Al196–O263": 3.09}}, {"eV_higher": 0.43, "net_spin_moment_mu_B": 0, "new_bonds_angstrom": {"Al163–O202": 1.9, "Al165–O232": 1.96, "Al166–O263": 1.81, "Al183–O269": 1.95, "O250–H271": 1.03}, "broken_bonds_angstrom": {"Al165–O231": 2.79, "Al183–O202": 2.62, "Al191–O250": 2.86, "Al196–O263": 3.14}}, {"eV_higher": 0.7, "net_spin_moment_mu_B": 0, "new_bonds_angstrom": {"Al163–O250": 1.9, "Al166–O263": 1.8, "O250–H271": 0.98}, "broken_bonds_angstrom": {"Al181–O250": 2.81, "Al191–O250": 3.42, "Al196–O263": 3.19}}, {"eV_higher": 0.76, "net_spin_moment_mu_B": 0, "new_bonds_angstrom": {"Al163–O250": 1.87, "Al165–O232": 2.17, "Al166–O263": 1.8, "Al183–O269": 1.92, "O202–H271": 1.0}, "broken_bonds_angstrom": {"Al183–O202": 2.55, "Al191–O250": 3.01, "Al196–O263": 3.1}}, {"eV_higher": 0.8, "net_spin_moment_mu_B": 0, "new_bonds_angstrom": {"Al163–O232": 1.93, "Al166–O263": 1.8, "O211–H271": 1.0}, "broken_bonds_angstrom": {"Al152–O211": 2.82, "Al173–O248": 2.66, "Al194–O232": 2.43, "Al196–O263": 2.95}}]}, "charge +1": {"r²SCAN": [{"eV_higher": 0.34, "net_spin_moment_mu_B": 0, "new_bonds_angstrom": {"Al163–H271": 1.75, "Al166–H271": 1.69}}, {"eV_higher": 0.57, "net_spin_moment_mu_B": 0, "new_bonds_angstrom": {"Al162–H271": 1.79, "Al163–O202": 2.03, "Al163–O250": 2.26, "Al163–H271": 1.85, "Al165–O232": 2.15, "Al166–O210": 1.89, "Al166–O263": 1.8}, "broken_bonds_angstrom": {"Al166–O202": 2.7, "Al179–O210": 2.53, "Al196–O263": 2.97}}, {"eV_higher": 2.56, "net_spin_moment_mu_B": 0, "new_bonds_angstrom": {"O250–H271": 0.97}}, {"eV_higher": 2.99, "net_spin_moment_mu_B": 0, "new_bonds_angstrom": {"O231–H271": 0.98}, "broken_bonds_angstrom": {"Al162–O231": 2.37}}, {"eV_higher": 3.15, "net_spin_moment_mu_B": 0, "new_bonds_angstrom": {"O211–H271": 1.0}, "broken_bonds_angstrom": {"Al152–O211": 2.43, "Al193–O261": 2.39}}, {"eV_higher": 3.35, "net_spin_moment_mu_B": 0, "new_bonds_angstrom": {"O260–H271": 0.98}}]}}, "charges_tried_and_not_held_with_the_passivant": {"HSE06": {"+2": "the charge or a change of bonds went elsewhere in the stack"}, "r²SCAN": {"0": "an electron lay in the stack's own empty states, wholly or in part"}}, "run_times": ["r²SCAN relaxation in our DFT code, 37 runs (269 to 271 atoms): 60 to 1,188 s each on 16 vCPUs (AMD EPYC, Intel Xeon, Intel Xeon 6975P-C).", "search of the defect's forms with the learned potential PET-MAD, 6 runs (269 to 271 atoms): 256 to 999 s each on 16 vCPUs (AMD EPYC, Intel Xeon).", "r²SCAN single point with a search for lower states in our DFT code, 4 runs (270 to 271 atoms): 108 to 358 s each on 16 vCPUs (AMD EPYC, AMD EPYC 9755, Intel Xeon, Intel Xeon Platinum 8488C).", "r²SCAN rough single points on the proposed forms in our DFT code, 20 runs (269 to 271 atoms): 40 to 273 s each on 16 vCPUs (AMD EPYC, AMD EPYC 9755, Intel Xeon, Intel Xeon 6975P-C, Intel Xeon Platinum 8259CL).", "r²SCAN relaxation in our DFT code, 36 runs (269 to 270 atoms): 10 to 25 s each on one H100.", "relaxations with a learned potential, and not DFT, 17 runs (269 to 271 atoms): 10 to 24 s each on one shared H100.", "r²SCAN single point with a search for lower states in our DFT code, 6 runs (269 to 270 atoms): 11 to 15 s each on one H100.", "HSE06 relaxation in our DFT code (270 atoms): 278 s on 16 vCPUs (AMD EPYC).", "HSE06 single point with a search for lower states in our DFT code (270 atoms): 558 s on 32 vCPUs (AMD EPYC).", "HSE06 relaxation in our DFT code, 11 runs (269 to 271 atoms): 14 to 60 s each on one H100.", "HSE06 single point with a search for lower states in our DFT code, 8 runs (269 to 271 atoms): 35 to 46 s each on one H100.", "HISS single point with a search for lower states in our DFT code, 5 runs (269 to 270 atoms): 49 to 77 s each on one H100.", "HISS single point with a search for lower states in our DFT code (270 atoms): 734 s on 32 vCPUs (AMD EPYC).", "TASK single point with a search for lower states in our DFT code, 5 runs (269 to 270 atoms): 12 to 19 s each on one H100.", "TASK single point with a search for lower states in our DFT code (270 atoms): 107 s on 16 vCPUs (AMD EPYC).", "r²SCAN displacements of hydrogen in our DFT code (270 atoms): 692 s on 16 vCPUs (AMD EPYC 9755)."]}